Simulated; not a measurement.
{"material": "amorphous SrTiO₃ on monolayer WS₂", "family": "amorphous insulators on monolayer channels", "design": {"channel": "WS2", "host": "Ti", "guest": "Sr", "share": 0.5, "nitrogen": 0}, "what": "one cell of amorphous SrTiO₃", "formula": "Sr21Ti21O63", "method": "Quenched from the melt with the learned potential PET-MAD, which also gave the vibrations, and relaxed with its cell in r²SCAN (our DFT code). The gap with vibrations is from one snapshot, so its difference from the gap at rest is noisy. A gap is at Γ. It passes over one filled level for every 20 anions, and up to as many empty ones that are spread over fewer than ten atoms. The optical permittivity is from r²SCAN in VASP.", "check_against_measurements": {"summary": "This method failed its check, against 20 barriers for holes by photoemission on MoS₂ and WS₂ of one or more layers. A change of insulator was 1.31 eV off (root mean square), where 0.5 was allowed and predicting no change gives 1.28. The values were 1.0 eV off, and the worst, one each of TiO₂ and ZnO, 2.5 eV. Three changes of channel on silica were 0.95 eV off, against 0.57. Six conduction edges by internal photoemission were from 0.4 eV too low to 1.4 eV too high. These figures are from before hydrogen was tethered to the anions in the melt. The channel's gap, which the barrier for electrons subtracts, is unchecked, as are the density, the permittivity and the bonds.", "properties": {}}, "caveats": ["By our own rule, a cell is partly crystallised if its cations' strongest Bragg peak is over half a perfect crystal's. Glassy ones have 0.15 to 0.4 of it, and some lie between.", "The hybrid's gaps of these glasses can miss those of real films by about 2 eV either way. Silica's is 9.9 eV against a measured 8.9 (Afanas'ev and Stesmans, 2000)."], "quench_ps": 13.8, "partly_crystallised": false, "density_g_cm3": 3.807, "optical_permittivity_zz": 3.451, "gap_ev": {"r2scan": 4.209, "hse06": 5.44, "dielectric_dependent_pbe0": 6.619, "dielectric_dependent_pbe0_with_vibrations": 6.195}, "cations": {"Sr": {"anions_around": 6.476, "median_bond_angstrom": 2.56}, "Ti": {"anions_around": 4.714, "median_bond_angstrom": 1.867}}, "largest_force_left_ev_angstrom": 0.053, "structure_from_learned_potential": {"lattice_angstrom": [[11.889, 0.0, 0.0], [0.0, 11.889, 0.0], [0.0, 0.0, 11.889]], "sites_fractional": [["O", 0.9805, 0.8077, 0.1285], ["Sr", 0.6515, 0.7793, 0.5607], ["Ti", 0.156, 0.6735, 0.5311], ["Ti", 0.2193, 0.783, 0.1056], ["Sr", 0.9841, 0.3542, 0.6076], ["Sr", 0.3531, 0.9569, 0.567], ["O", 0.8628, 0.5922, 0.7339], ["O", 0.6264, 0.8808, 0.9419], ["O", 0.8655, 0.2489, 0.1739], ["O", 0.168, 0.315, 0.7069], ["O", 0.3033, 0.316, 0.0207], ["O", 0.8457, 0.9692, 0.9218], ["Ti", 0.0093, 0.7495, 0.2638], ["Ti", 0.6967, 0.0288, 0.9582], ["O", 0.0522, 0.7374, 0.4406], ["Ti", 0.168, 0.8849, 0.3992], ["Sr", 0.0037, 0.3816, 0.2597], ["Ti", 0.7235, 0.5513, 0.6879], ["Sr", 0.0309, 0.0288, 0.1533], ["Sr", 0.8956, 0.6043, 0.4435], ["O", 0.2536, 0.5608, 0.4765], ["O", 0.718, 0.5822, 0.5391], ["O", 0.8544, 0.7843, 0.3319], ["O", 0.648, 0.6789, 0.7374], ["O", 0.511, 0.0762, 0.3339], ["Sr", 0.1293, 0.3198, 0.9123], ["Ti", 0.2604, 0.4469, 0.3633], ["O", 0.1411, 0.1799, 0.2981], ["O", 0.6986, 0.2352, 0.4637], ["Ti", 0.2918, 0.2315, 0.6882], ["O", 0.1786, 0.6643, 0.0239], ["O", 0.8414, 0.0106, 0.2545], ["Ti", 0.1739, 0.2227, 0.4366], ["O", 0.3975, 0.334, 0.6693], ["O", 0.4934, 0.8505, 0.4625], ["Ti", 0.391, 0.2153, 0.9482], ["O", 0.5458, 0.543, 0.9948], ["Sr", 0.3226, 0.5259, 0.0827], ["Ti", 0.7287, 0.3825, 0.4892], ["O", 0.032, 0.0146, 0.7634], ["O", 0.9962, 0.7326, 0.8444], ["O", 0.6149, 0.4658, 0.7751], ["O", 0.9879, 0.3911, 0.0419], ["Ti", 0.5424, 0.4457, 0.2884], ["Sr", 0.3494, 0.1872, 0.2237], ["O", 0.654, 0.523, 0.2085], ["O", 0.4144, 0.1129, 0.051], ["O", 0.0785, 0.5063, 0.8235], ["O", 0.1958, 0.4551, 0.2322], ["Sr", 0.6927, 0.1706, 0.253], ["Ti", 0.9201, 0.094, 0.8567], ["O", 0.7671, 0.3863, 0.6394], ["O", 0.4326, 0.8894, 0.7591], ["O", 0.4035, 0.5185, 0.289], ["Ti", 0.5011, 0.4573, 0.87], ["Sr", 0.7965, 0.7843, 0.8387], ["O", 0.8605, 0.4058, 0.4204], ["Sr", 0.1517, 0.858, 0.8359], ["Ti", 0.8754, 0.2869, 0.0335], ["O", 0.6621, 0.0343, 0.1005], ["O", 0.5259, 0.0743, 0.6287], ["O", 0.7574, 0.3991, 0.004], ["Sr", 0.7422, 0.0816, 0.5871], ["O", 0.9824, 0.6028, 0.2463], ["O", 0.1654, 0.6995, 0.688], ["O", 0.9987, 0.1719, 0.9657], ["O", 0.7883, 0.1727, 0.9455], ["O", 0.321, 0.3061, 0.3876], ["O", 0.1398, 0.9508, 0.5528], ["O", 0.583, 0.4255, 0.4344], ["Sr", 0.4733, 0.9304, 0.0859], ["Ti", 0.5523, 0.9861, 0.7503], ["Sr", 0.3884, 0.7254, 0.33], ["Ti", 0.8715, 0.9321, 0.376], ["O", 0.3695, 0.7514, 0.1163], ["O", 0.7097, 0.9452, 0.431], ["O", 0.262, 0.7837, 0.4845], ["O", 0.1762, 0.7743, 0.2611], ["O", 0.2732, 0.9724, 0.3512], ["O", 0.2845, 0.1568, 0.5505], ["O", 0.0283, 0.9282, 0.3332], ["O", 0.528, 0.31, 0.2339], ["O", 0.9069, 0.9766, 0.5322], ["Sr", 0.4999, 0.7273, 0.868], ["Sr", 0.2634, 0.4965, 0.6857], ["Sr", 0.6909, 0.2768, 0.8071], ["Ti", 0.0248, 0.6182, 0.7438], ["O", 0.3061, 0.1615, 0.828], ["O", 0.5094, 0.3099, 0.908], ["O", 0.1242, 0.3691, 0.4382], ["O", 0.5709, 0.8467, 0.2436], ["O", 0.3805, 0.5429, 0.8433], ["O", 0.0418, 0.5607, 0.5875], ["Sr", 0.9852, 0.6037, 0.0208], ["Sr", 0.4855, 0.2355, 0.491], ["O", 0.0526, 0.1707, 0.5343], ["O", 0.5912, 0.094, 0.8586], ["Sr", 0.7581, 0.8327, 0.1448], ["Ti", 0.6895, 0.5267, 0.0582], ["Ti", 0.5683, 0.9385, 0.3633], ["Ti", 0.0289, 0.0353, 0.6044], ["O", 0.6829, 0.9207, 0.7053], ["O", 0.1987, 0.9139, 0.0341], ["O", 0.7687, 0.651, 0.025], ["O", 0.8718, 0.169, 0.7328]]}, "structure_after_r2scan": {"lattice_angstrom": [[11.987, -0.08, 0.228], [-0.08, 11.878, -0.03], [0.228, -0.03, 11.809]], "sites_fractional": [["O", 0.9736, 0.8048, 0.1233], ["Sr", 0.6425, 0.7714, 0.5681], ["Ti", 0.1555, 0.6789, 0.5256], ["Ti", 0.2232, 0.7846, 0.094], ["Sr", 0.9821, 0.3633, 0.6098], ["Sr", 0.3526, 0.9573, 0.5696], ["O", 0.8617, 0.5901, 0.7314], ["O", 0.6347, 0.8704, 0.9568], ["O", 0.8776, 0.2419, 0.1733], ["O", 0.1693, 0.3258, 0.7017], ["O", 0.2926, 0.3285, 0.0218], ["O", 0.8478, 0.9662, 0.916], ["Ti", 0.0099, 0.7496, 0.2567], ["Ti", 0.7005, 0.0212, 0.9646], ["O", 0.0554, 0.7416, 0.4348], ["Ti", 0.1732, 0.887, 0.3848], ["Sr", 0.0099, 0.3851, 0.259], ["Ti", 0.7222, 0.547, 0.6907], ["Sr", 0.0283, 0.0283, 0.1443], ["Sr", 0.8975, 0.6082, 0.4439], ["O", 0.259, 0.5682, 0.4767], ["O", 0.7187, 0.579, 0.542], ["O", 0.8576, 0.7809, 0.332], ["O", 0.645, 0.6713, 0.7453], ["O", 0.5182, 0.0721, 0.354], ["Sr", 0.1293, 0.3318, 0.9087], ["Ti", 0.2636, 0.452, 0.3652], ["O", 0.15, 0.1771, 0.3116], ["O", 0.7008, 0.2364, 0.4633], ["Ti", 0.2902, 0.2399, 0.6929], ["O", 0.179, 0.6651, 0.0165], ["O", 0.8434, 0.0081, 0.2554], ["Ti", 0.1778, 0.2321, 0.4452], ["O", 0.3977, 0.3434, 0.679], ["O", 0.4919, 0.8456, 0.4683], ["Ti", 0.3745, 0.2191, 0.9589], ["O", 0.5454, 0.5307, 0.9894], ["Sr", 0.3233, 0.5282, 0.0817], ["Ti", 0.7319, 0.3839, 0.4898], ["O", 0.0317, 0.0195, 0.7552], ["O", 0.9902, 0.7363, 0.8414], ["O", 0.6105, 0.4548, 0.7711], ["O", 0.9873, 0.3959, 0.0428], ["Ti", 0.5437, 0.4391, 0.29], ["Sr", 0.3567, 0.1599, 0.2523], ["O", 0.6565, 0.5098, 0.2018], ["O", 0.3925, 0.1139, 0.061], ["O", 0.0751, 0.5133, 0.8175], ["O", 0.1986, 0.4674, 0.2372], ["Sr", 0.6992, 0.1706, 0.2553], ["Ti", 0.9163, 0.096, 0.8516], ["O", 0.7674, 0.3834, 0.64], ["O", 0.434, 0.8859, 0.7638], ["O", 0.4096, 0.5173, 0.2873], ["Ti", 0.4924, 0.4486, 0.8642], ["Sr", 0.7918, 0.7799, 0.8397], ["O", 0.8649, 0.4086, 0.4201], ["Sr", 0.1427, 0.864, 0.8344], ["Ti", 0.8816, 0.2845, 0.0327], ["O", 0.6632, 0.0313, 0.109], ["O", 0.5269, 0.0795, 0.6378], ["O", 0.7601, 0.3902, 0.9975], ["Sr", 0.7408, 0.0799, 0.5835], ["O", 0.9814, 0.6023, 0.2427], ["O", 0.1614, 0.7095, 0.6822], ["O", 0.9983, 0.1807, 0.9545], ["O", 0.7897, 0.1668, 0.9512], ["O", 0.3233, 0.3114, 0.3939], ["O", 0.1442, 0.9645, 0.5332], ["O", 0.588, 0.4276, 0.4351], ["Sr", 0.4766, 0.9379, 0.0892], ["Ti", 0.5509, 0.9856, 0.754], ["Sr", 0.3912, 0.7287, 0.3211], ["Ti", 0.8759, 0.9296, 0.3744], ["O", 0.3746, 0.7558, 0.0946], ["O", 0.7115, 0.9329, 0.4339], ["O", 0.2613, 0.7911, 0.4736], ["O", 0.1766, 0.7707, 0.2486], ["O", 0.2869, 0.9608, 0.3222], ["O", 0.2891, 0.161, 0.5563], ["O", 0.0317, 0.9264, 0.3229], ["O", 0.5297, 0.2987, 0.247], ["O", 0.9093, 0.983, 0.5262], ["Sr", 0.4947, 0.724, 0.884], ["Sr", 0.2658, 0.5084, 0.6871], ["Sr", 0.6882, 0.2705, 0.818], ["Ti", 0.0216, 0.6237, 0.739], ["O", 0.2921, 0.1731, 0.8356], ["O", 0.4999, 0.3021, 0.9109], ["O", 0.1257, 0.3766, 0.439], ["O", 0.5661, 0.8433, 0.2457], ["O", 0.3773, 0.5429, 0.8486], ["O", 0.0419, 0.5673, 0.582], ["Sr", 0.9832, 0.6062, 0.0176], ["Sr", 0.4901, 0.2427, 0.4981], ["O", 0.0525, 0.1814, 0.5431], ["O", 0.5917, 0.0817, 0.8726], ["Sr", 0.755, 0.8219, 0.1482], ["Ti", 0.6878, 0.5165, 0.0498], ["Ti", 0.5725, 0.9324, 0.3697], ["Ti", 0.0307, 0.0402, 0.5971], ["O", 0.6789, 0.9181, 0.7058], ["O", 0.1886, 0.9144, 0.0282], ["O", 0.7675, 0.6421, 0.0206], ["O", 0.8609, 0.1656, 0.7318]]}, "run_times": ["r²SCAN and HSE06 on the channel in our DFT code, 2 runs (3 to 12 atoms): 22 to 28 s each on 16 vCPUs (AMD EPYC, Intel Xeon).", "melt, quench and vibrations of the glass with PET-MAD, 6 runs (105 atoms): 3,037 to 3,179 s each on 4 vCPUs (AMD EPYC).", "r²SCAN relaxation of the glass in our DFT code, 6 runs (105 atoms): 158 to 1,038 s each on 16 vCPUs (AMD EPYC, Intel Xeon).", "levels of the glass in our DFT code, once with HSE06 and twice with dielectric-dependent PBE0, 6 runs (105 atoms): 430 to 1,844 s each on 16 vCPUs (AMD EPYC, Intel Xeon).", "melt and quench of the film with PET-MAD, 16 runs (127 atoms): 1,414 to 2,764 s each on 4 vCPUs (AMD EPYC, Intel Xeon).", "relaxation of the sheet on the film with PET-MAD and D3, 16 runs (163 atoms): 468 to 763 s each on 4 vCPUs (AMD EPYC).", "r²SCAN+rVV10 relaxation of the stack in our DFT code, 16 runs (163 atoms): 71 to 188 s each on 16 vCPUs (AMD EPYC, Intel Xeon)."]}